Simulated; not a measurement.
{"formula": "Ni2B", "space_group": "I4/mcm", "property": "dilute substitutional solute", "of": {"solute": "Mg", "on_the_site_of": "Ni"}, "method": {"name": "r²SCAN supercell, relaxed in a fixed cell and corrected for its strain", "program": "dft", "known_error": "In pure non-magnetic metals, plain r²SCAN missed 22 measured heats of solution by 0.13 eV on average and up to 0.5, 32 changes of volume by 0.6 Å³ and up to 3.8, with transition metals' the worst, and 18 bindings with a vacancy by 0.07 eV and up to 0.2, and all three heats at saturation were 0.3 to 0.7 eV too high; no compound was checked."}, "notes": ["One atom of Mg took the place of one of Ni in a supercell of 96 atoms that repeats every 9.9 Å, and the atoms were relaxed in the fixed cell."], "caution": "The crystal's structure or ground state is in some doubt; see the notes after the results.", "values": {"replaces": "Ni", "heat_of_solution_from_its_element_eV": 0.29, "chemical_potential_of_the_replaced_atom_for_that_heat_from_its_element_eV": -0.31, "heat_of_solution_at_saturation_eV": 1.23, "change_of_volume_Å3_per_solute_atom": 5.0}, "structure": {"cell": {"a": 4.927, "c": 4.215}, "sites": [["Ni", "8h", 0.169, 0.669, 0], ["B", "4a", 0, 0, 0.25]], "relaxed_in": "r²SCAN", "starting_structure": "a measured one from the Crystallography Open Database"}, "ground_state": {"method": "r²SCAN", "program": "dft", "energy_above_hull_meV_per_atom": 0, "magnetic_order": "none"}, "notes_on_the_results": {"notes": ["Its heat of solution on Ni is 0.29 eV, counted from hcp Mg (space group P6_3/mmc). That is for the growth of the host that favours the solute most, with a chemical potential, counted from the element at 0 K, of −0.31 eV for Ni, in equilibrium with solid Ni₄B₃ from the Materials Project. At saturation the heat on Ni is 1.23 eV, with chemical potentials, counted from the elements at 0 K, of −0.73 eV for Mg and −0.10 eV for Ni, in equilibrium with solid MgNi₃B₂ from the Materials Project. The higher the heat at saturation, the less dissolves there. The other elements' sites weren't calculated, and may be cheaper.", "Relaxing moves the nearest atoms: 4 B by 0.18 Å outwards; 3 Ni by between 0.03 Å inwards and 0.08 Å outwards. The Mg ends 0.12 Å off the site, and as nearest neighbours has 11 Ni at 2.32 to 2.65 Å and 4 B at 2.32 Å. By the cell's stress and the host's bulk modulus, each atom of Mg would swell the crystal by 5.0 Å³, or 58% of a mean atom's volume. For the fixed cell's strain, 0.02 eV has been taken off its energy there. This state has no moments, and no run started with one on the solute.", "No site between the atoms was calculated. The cell was relaxed again after the Mg had been pushed 0.3 Å off its place, so that no symmetry could hold it. That gained no more than 0.02 eV. A lower form may still have been missed. Zero-point motion and the entropy of vibrations are left out.", "The remaining notes are on the crystal's structure and ground state.", "Learned potentials relaxed some other structures of this formula and put them higher, and DFT didn't calculate them, so one may still be lower."]}, "run_times": {"this_property": ["Choice of a supercell: 6 s on 16 vCPUs (Intel Xeon).", "r²SCAN single point, 5 runs: from 26 s (6 atoms, 3,200 k-points) to 5.3 min (96 atoms, 200 k-points) on 16 vCPUs (AMD EPYC), summing to 10 min.", "r²SCAN relaxation in a fixed cell, 3 runs (96 atoms, 3×3×3 k-mesh): from 98 s (4 steps) to 3.5 min (5 steps) on 16 vCPUs (AMD EPYC), summing to 7.0 min.", "Together these used 4.6 vCPU-hours.", "Its runs, timed or not, include those on the perfect crystal, but not any shared ones behind its elements' energies and its competing phases."]}}